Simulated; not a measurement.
{"formula": "MgV3(P2O7)2", "space_group": "P2_1/c", "property": "Bader charges", "method": {"name": "r²SCAN+U (U = 1 eV on V), with Bader's analysis of the density", "program": "our DFT code", "known_error": "In our tests on over 100 crystals, our DFT code's and VASP's mean charges of an element differed by 0.01 e in the median, and by about 0.3 e at most, in perchlorates, where our DFT code's match a calculation with all the electrons."}, "notes": ["Sites are numbered by element in the order of the structure's list, and are given only where an element's atoms differ by 0.05 e or more.", "A Bader charge is not an oxidation state: in a salt it's usually smaller, and in an alloy it also counts how the atoms share the space.", "Our own script averages the atoms' charges, and gives any maximum of the density on a bond between two like atoms of a non-metal or metalloid to those atoms.", "The remaining notes are on the crystal's structure and ground state.", "In our tests on oxides, the gap in r²SCAN with a U missed measured ones by 0.5 eV on average, and was about as often too wide as too narrow.", "r²SCAN+U can choose the wrong magnetic order, or give one to a crystal that really has none."], "values": {"mean_charges_e": {"Mg": 1.81, "V": 1.58, "P": 3.88, "O": -1.58}, "charges_of_unlike_sites_e": {"O1": -1.55, "O2": -1.59, "O3": -1.64, "O4": -1.59, "O5": -1.58, "O6": -1.55, "O7": -1.55}, "mean_basin_volumes_Å3": {"Mg": 5.7, "V": 10.2, "P": 2.8, "O": 13.8}}, "structure": {"cell": {"a": 7.234, "b": 7.388, "c": 9.718, "beta": 112.12}, "sites": [["Mg", "2a", 0, 0, 0], ["V", "2b", 0.5, 0, 0], ["V", "4e", 0.3203, 0.1373, 0.4849], ["P", "4e", 0.0806, 0.0887, 0.6986], ["P", "4e", 0.3567, 0.7046, 0.1822], ["O", "4e", 0.1328, 0.5507, 0.8283], ["O", "4e", 0.1246, 0.2355, 0.6053], ["O", "4e", 0.1538, 0.6, 0.1544], ["O", "4e", 0.2025, 0.1127, 0.8677], ["O", "4e", 0.2942, 0.6173, 0.5987], ["O", "4e", 0.471, 0.5867, 0.1134], ["O", "4e", 0.461, 0.7141, 0.3496]], "relaxed_in": "r²SCAN+U (U = 1 eV on V)", "starting_structure": "a calculated one from the Materials Project"}, "ground_state": {"method": "r²SCAN+U", "program": "our DFT code", "energy_above_hull_meV_per_atom": 56, "magnetic_order": "antiferromagnetic"}, "run_times": {"this_property": ["Our DFT code, r²SCAN+U single point with Bader charges (88 atoms, 45 k-points, spin-polarised): 8.2 min on 16 vCPUs (AMD EPYC)."]}}